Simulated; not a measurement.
{"formula": "Na3CrF6", "space_group": "P2_1/c", "property": "band gap and magnetic moments under pressure", "method": {"name": "r²SCAN+U (U = 1 eV on Cr), from cells of slightly less and more volume with the shape and atoms relaxed, at 0 K", "program": "dft", "known_error": "In our tests of r²SCAN on nine mostly stiff crystals without moments, the gap's dE/d ln V was on average 1.0 eV from the measured one and its dE/dP 7 meV per GPa, though a soft crystal's error per GPa can be many times that, and those tests say nothing of a magnet's slopes."}, "notes": ["The remaining notes are on the crystal's structure and ground state.", "In our tests on five chlorides and bromides, the gap in r²SCAN with a U was up to 1.5 eV too narrow. We have tested no fluoride, whose gap may be several eV too narrow.", "r²SCAN+U can choose the wrong magnetic order, or give one to a crystal that really has none."], "caution": "Some of these results are doubtful; see the notes after them.", "values": {"gap_slope_with_pressure_meV_per_GPa": 17.6, "gap_slope_with_log_volume_eV": -0.95, "least_direct_gap_slope_with_log_volume_eV": -0.95, "log_moment_slope_with_log_volume": 0.02, "hydrostatic_bulk_modulus_GPa": 54.0}, "structure": {"cell": {"a": 5.43, "b": 5.697, "c": 9.495, "beta": 124.27}, "sites": [["Na", "2a", 0, 0, 0], ["Na", "4e", 0.2246, 0.0621, 0.7445], ["Cr", "2d", 0.5, 0, 0.5], ["F", "4e", 0.16, 0.1783, 0.4466], ["F", "4e", 0.2591, 0.7216, 0.4272], ["F", "4e", 0.3934, 0.0562, 0.2731]], "relaxed_in": "r²SCAN+U (U = 1 eV on Cr)", "starting_structure": "a measured one from the Crystallography Open Database"}, "ground_state": {"method": "r²SCAN+U", "program": "dft", "energy_above_hull_meV_per_atom": 0, "band_gap_eV": 4.23, "magnetic_order": "ferromagnetic", "kind_of_order_is_decided_in_this_method": false}, "notes_on_the_results": {"notes": ["With 2% less and more volume (steps of 0.02 in ln V), and the shape and atoms relaxed, in the same magnetic order, the pressure changes by +1.13 and −1.02 GPa, which is a bulk modulus of 54.0 GPa. Each 1% of volume changes a by 0.37%, b by 0.24% and c by 0.43%, and the angles too.", "The r²SCAN+U gap changes by +20 meV when squeezed and by −18 meV when stretched, so dE/d ln V is −0.95 eV and dE/dP is 17.6 meV per GPa.", "The gap stays direct, so the least direct gap has nearly the same slope.", "The integral of the spin density's size, which is 0.31 μB per atom, changes by −0.05% when squeezed and by +0.05% when stretched, so d ln m/d ln V is 0.02. The net moment doesn't change.", "A slope of under 1 eV in the volume is within the method's error, so even its sign is unsure.", "The remaining notes are on the crystal's structure and ground state.", "The magnetic order is undecided, since the lowest states are too close to rank with confidence.", "The gap depends on the order: in r²SCAN+U and on the same k-points, another state, with opposed spins and no net moment, has a gap that is 0.07 eV wider."]}, "run_times": {"this_property": ["r²SCAN+U relaxation in a fixed cell, 9 runs (20 atoms, 160 k-points, spin-polarised): from 22 s (1 step) to 54 s (4 steps) on 16 vCPUs (AMD EPYC), summing to 4.8 min.", "r²SCAN+U single point with band energies, 3 runs (20 atoms, 160 k-points, spin-polarised): from 21 s (bands at 47 k-points) to 21 s (bands at 55 k-points) on 16 vCPUs (AMD EPYC), summing to 63 s.", "Together these used 93 vCPU-minutes."]}}